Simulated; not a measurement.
{"formula": "Y3TaO7", "space_group": "P-1", "property": "electric field gradients and quadrupole couplings", "method": {"name": "r²SCAN", "program": "dft", "known_error": "In our tests on 74 crystals, 83 quadrupole couplings of various elements lay typically 10% from the measured ones, and within 25% four times in five, though small ones can be far off."}, "notes": ["The gradients are for atoms at rest. Vzz is the tensor's principal value of largest size. A coupling is the size of eQVzz/h, for the isotope's tabulated quadrupole moment Q (Stone, IAEA, INDC(NDS)-0833, 2021). A site's number counts its element's sites in the structure's order.", "Spin–orbit coupling is left out, which can move the gradients at and beside Ta. In our tests it moved some heavy elements' by next to nothing, and Bi's in Bi₂Se₃ by over half.", "The remaining notes are on the crystal's structure and ground state.", "In a wide-gap oxide of Ti, V, Nb, Ta, Mo or W, the gap in r²SCAN is typically 0 to 15% below the measured edge of absorption, by our tests."], "caution": "Some of these results are doubtful; see the notes after them.", "values": {"sites": {"Y1": {"Vzz_1e21_V_per_m2": 5.96, "asymmetry": 0.84}, "Y2": {"Vzz_1e21_V_per_m2": 10.2, "asymmetry": 0.93}, "Y3": {"Vzz_1e21_V_per_m2": -12.0, "asymmetry": 0.41}, "Ta1": {"Vzz_1e21_V_per_m2": 28.7, "asymmetry": 0.72, "isotope": "181Ta", "quadrupole_coupling_size_MHz": 2201, "highest_NQR_line_MHz": 446}, "Ta2": {"Vzz_1e21_V_per_m2": 23.2, "asymmetry": 0.68, "isotope": "181Ta", "quadrupole_coupling_size_MHz": 1780, "highest_NQR_line_MHz": 363}, "O1": {"Vzz_1e21_V_per_m2": 2.1, "asymmetry": 0.68, "Vzz_axis": "at 35° to its shortest bond (to Ta)", "isotope": "17O", "quadrupole_coupling_size_MHz": 1.3, "highest_NQR_line_MHz": 0.363}, "O2": {"Vzz_1e21_V_per_m2": 1.63, "asymmetry": 0.49, "Vzz_axis": "at 65° to its shortest bond (to Ta)", "isotope": "17O", "quadrupole_coupling_size_MHz": 1.01, "highest_NQR_line_MHz": 0.291}, "O3": {"Vzz_1e21_V_per_m2": -1.46, "asymmetry": 0.33, "Vzz_axis": "at 90° to its shortest bond (to Ta)", "isotope": "17O", "quadrupole_coupling_size_MHz": 0.906, "highest_NQR_line_MHz": 0.266}, "O4": {"Vzz_1e21_V_per_m2": 1.68, "asymmetry": 0.92, "Vzz_axis": "at 70° to its shortest bond (to Ta)", "isotope": "17O", "quadrupole_coupling_size_MHz": 1.04, "highest_NQR_line_MHz": 0.278}, "O5": {"Vzz_1e21_V_per_m2": 1.48, "asymmetry": 0.97, "isotope": "17O", "quadrupole_coupling_size_MHz": 0.918, "highest_NQR_line_MHz": 0.244}, "O6": {"Vzz_1e21_V_per_m2": -2.28, "asymmetry": 0.7, "Vzz_axis": "towards a neighbouring Y", "isotope": "17O", "quadrupole_coupling_size_MHz": 1.41, "highest_NQR_line_MHz": 0.392}, "O7": {"Vzz_1e21_V_per_m2": -2.69, "asymmetry": 0.33, "Vzz_axis": "at 24° to its shortest bond (to Y)", "isotope": "17O", "quadrupole_coupling_size_MHz": 1.67, "highest_NQR_line_MHz": 0.49}}}, "structure": {"cell": {"a": 6.335, "b": 6.447, "c": 7.539, "alpha": 73.19, "beta": 89.79, "gamma": 82.39}, "sites": [["Y", "2i", 0.2633, 0.4634, 0.3838], ["Y", "2i", 0.2643, 0.4576, 0.8904], ["Y", "2i", 0.4555, 0.9927, 0.75], ["Ta", "1a", 0, 0, 0], ["Ta", "1b", 0, 0, 0.5], ["O", "2i", 0.0751, 0.6689, 0.1045], ["O", "2i", 0.079, 0.6768, 0.5542], ["O", "2i", 0.0863, 0.9599, 0.7607], ["O", "2i", 0.2906, 0.068, 0.0174], ["O", "2i", 0.2911, 0.0704, 0.4492], ["O", "2i", 0.443, 0.3474, 0.6647], ["O", "2i", 0.4602, 0.3612, 0.1595]], "relaxed_in": "r²SCAN", "starting_structure": "a guess, made by putting other elements into another crystal's structure, and relaxing or resizing it with learned potentials"}, "ground_state": {"method": "r²SCAN", "program": "dft", "energy_above_hull_meV_per_atom": 0, "magnetic_order": "none"}, "notes_on_the_results": {"notes": ["By Löwdin's projections, O1's p orbital along the axis of Vzz holds 1.66 electrons, and the two across it 1.69 each on average; O6's p orbital along the axis of Vzz holds 1.70 electrons, and the two across it 1.67 each on average; O7's p orbital along the axis of Vzz holds 1.69 electrons, and the two across it 1.66 each on average. These counts move charge from anions to cations, so they compare only between sites with like neighbours, and to about 0.03 electron. In our tests an imbalance of under 0.2 electron followed the gradient poorly.", "Where the asymmetry is near 1, Vzz's sign and axis say little."]}, "run_times": {"this_property": ["r²SCAN single point with electric field gradients (22 atoms, 144 k-points): 12 s on 16 vCPUs (AMD EPYC).", "r²SCAN single point (22 atoms, 144 k-points): 18 s on 16 vCPUs (AMD EPYC).", "Together these used 8.0 vCPU-minutes."]}}